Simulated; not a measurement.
{"formula": "Ti3Zn4Ga2", "space_group": "C2/m", "property": "optical response and colour of a metal", "method": {"name": "r²SCAN", "program": "dft", "known_error": "In our tests on 21 metals, its reflectance near 633 nm missed the measured one by 4 percentage points in the median, but by 19 to 28 in copper, TiN and AuAl₂, and in an earlier test by 38 in VN."}, "notes": ["The spectrum is that of independent particles, without local fields or spin–orbit coupling. The free electrons' damping isn't calculated, but taken as 0.1 eV. The transitions between bands are smeared by 0.1 eV, and their lifetimes, which would smooth peaks and dips, are left out.", "A reflectance is a flat surface's at normal incidence, and the colour is that of its mirror reflection in daylight. They and ε are means over polarisations. The film is free-standing and has that mean ε, and the sunlight is AM1.5G. The sphere is far smaller than the wavelength, and a value for a range is a mean over photon energy. The dip is the lowest clear local minimum from 390 to 750 nm, and its place is only rough.", "The lowest plasmon is taken as the first energy at which ε₁ rises through zero with an ε₂ under 2, or under 5 if that zero is sharp. The strongest peak of energy loss can lie far higher. Over 8 eV ε₁ often grazes zero, so the plasmon can be many eV wide, and another zero could have counted. Its energy hasn't been tested against measurement."], "values": {"unscreened_plasma_energy_of_free_electrons_eV": 3.2, "least_unscreened_plasma_energy_over_polarisations_eV": 2.31, "polarisation_of_plasmon_and_onset": "in the direction in which the crystal conducts best", "lowest_plasmon_eV": 15.52, "interband_onset_eV": null, "reflectance_percent": {"450 nm": 40, "550 nm": 42, "633 nm": 48, "650 nm": 49}, "permittivity_at_633_nm": {"ε1": 1.9, "ε2": 16}, "dip_in_reflectance": {"wavelength_nm": 500, "reflectance_percent": 39}, "interband_ε2": {"0.5 eV": 31, "0.75 eV": 32, "1 eV": 35, "1.25 eV": 29, "1.5 eV": 22, "2 eV": 15, "3 eV": 12, "5 eV": 22}, "colour_CIELAB": {"L*": 72, "a*": 4, "b*": 4, "C*": 6}, "sunlight_absorbed_by_an_opaque_piece_percent": 49, "daylight_through_a_10_nm_film_percent": 33, "width_of_hyperbolic_range_eV": 0.0, "absorption_of_a_small_sphere_in_water_um2_per_um3": {"400 to 700 nm": 14, "700 to 1350 nm": 5.5}, "mean_interband_ε2_from_800_to_2500_nm": 30}, "structure": {"cell": {"a": 9.363, "b": 4.202, "c": 7.85, "beta": 119.09}, "sites": [["Ti", "2a", 0, 0, 0], ["Ti", "4i", 0.3321, 0, 0.3341], ["Zn", "4i", 0.0521, 0, 0.3874], ["Zn", "4i", 0.2764, 0, 0.9459], ["Ga", "4i", 0.39, 0, 0.7241]], "relaxed_in": "r²SCAN", "starting_structure": "a calculated one from the Alexandria database"}, "ground_state": {"method": "r²SCAN", "program": "dft", "energy_above_hull_meV_per_atom": 34, "magnetic_order": "none"}, "notes_on_the_results": {"notes": ["The free electrons' plasma energy is 3.20 eV (4.4 at 50° from a, 2.4 at 20° from c and 2.3 along b). The plasmon is given for light polarised in the direction in which the crystal conducts best. That polarisation's ε₁ first rises through zero at 0.99 eV, but with an ε₂ of 32 that is too damped to count as a plasmon. The lowest zero that is sharp, or has little loss, is the plasmon at 15.52 eV.", "Up to 8 eV, the mean ε₂ of the transitions between bands has local peaks of 35 at 1.0 eV, 18 at 3.9 eV and 24 at 4.9 eV. For light polarised in the direction in which the crystal conducts best, the ε₂ of the transitions between bands is already over 1 at 0.3 eV, the lowest energy that is looked at, so no onset is given. A clear window, in which it stays under 1 just above the plasmon, is looked for only where the plasmon lies under 5 eV.", "At 633 nm, by axis, ε is −0.82 + 13i at 49° from a, 2.9 + 17i at 20° from c and 3.6 + 17i along b.", "The absorption of a small sphere of it in water has no strong, clear peak between 0.5 and 5 eV. The sphere's plasmon needs ε₁ near −3.5 and a small ε₂.", "From 1.05 eV to 2.06 eV, ε₁ is negative for one polarisation and positive for another, and that is the widest of several such stretches. But to count as hyperbolic it has to be larger in size than ε₂ in both, and no such range is 0.05 eV wide. Within that stretch it comes nearest at 1.17 eV, where ε is −7.7 + 35i at 53° from a and 7.3 + 33i along b."]}, "run_times": {"this_property": ["r²SCAN single point with independent-particle optics (9 atoms, 480 k-points, 240-point k-mesh for the optics, 113 bands, k·p interpolation between the k-points): 2.0 min on 4 vCPUs (Intel Xeon)."]}}